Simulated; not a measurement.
{"guest": "Al", "face": "RhAl(110)", "about": "Al in place of Rh, from the face inwards. That bears on whether it gathers at the face of a growing film of RhAl, or is buried in it. The face was cut from the crystal with a = 2.99 Å, with Al and Rh outermost.", "method": "Plane-wave PAW DFT in VASP 6.6.1, with its usual datasets at 450 eV. rev-vdW-DF2 made the structures, from the proposals of the learned potential PET-MAD. RPBE, BEEF-vdW and r²SCAN+rVV10 are single points on those, with all lengths scaled to each one's own lattice. The face is an ideal one, in a small cell with no other defect, and energies are electronic unless they say otherwise. The slab is Al36Rh36, 10.7 Å thick with its lowest 24 atoms held, in a cell of 0.76 nm² by 24.1 Å. Its k-mesh is 3×3 for structures and 4×4 shifted for energies, which are extrapolated from a Gaussian smearing of 0.2 eV, and have a dipole correction. The slab's runs have no spin, and each state was tested for a magnet from one start in rev-vdW-DF2. Against rev-vdW-DF2's, lengths are +1.1% in RPBE, +0.7% in BEEF-vdW, -0.5% in r²SCAN+rVV10. The guest is counted from solid Al, and the atom that it replaces from solid Rh, which needn't be in equilibrium with this compound.", "search": "One Rh atom was replaced in each of 3 of its planes. At each site, PET-MAD relaxed 32 starts up to 1.5 Å off the site, and DFT the lowest one or two that stayed within 2.4 Å of it and left the other atoms on theirs. Any structure in which whole planes of the film had slid was set aside, even if lower, since these values are for the unfaulted film. The guest may be lower between the atoms, on top of the face, or where a neighbour has filled the site, none of which is sought here, and nor is any barrier.", "known_errors": ["Our check against measurements, mostly quoted ones, had only lone atoms in pure metals, with no halogen and only two on a lattice site. It added the interstitials' zero-point energies. For the deepest H's energy against the enthalpy of solution in the bulk, in 14 cases (H), rev-vdW-DF2 was off by a mean 0.11 eV (24% of their mean size), and by 21% in the changes between them, which met our mark. The first figure is 42% in RPBE, 52% in BEEF-vdW and 23% in r²SCAN+rVV10. For the face's state against the deepest, beside the enthalpy of segregation, in 15 cases (C, S, Si and H), rev-vdW-DF2 was off by a mean 0.29 eV (23% of their mean size), and by 56% in the changes between them, which missed our mark. The first figure is 25% in RPBE, 25% in BEEF-vdW and 30% in r²SCAN+rVV10. Those on a lattice site were off by 0.70 eV (50%) and 0.75 eV (79%), against measurements that we had marked beforehand as weak.", "In random samples, the differences between a case's states and tops moved by a mean 0.01 eV (1% of their mean size) and at most 0.10 eV, in 174 cases, with two more k-points each way in rev-vdW-DF2. Lone atoms' formation energies then moved by a mean 0.01 eV (1% of their mean size) and at most 0.14 eV, in 171 cases. The Bader charges' grid wasn't tested.", "Our DFT code, a second code with its own datasets, differed on the energies between states and tops by a mean 0.02 eV (1% of their mean size) and at most 0.14 eV, in 122 cases, and in r²SCAN+rVV10 by a mean 0.02 eV (1% of their mean size) and at most 0.15 eV, in 122 cases. It didn't repeat the formation energies.", "On lattice sites, a larger slab moved those differences in rev-vdW-DF2 by a mean 0.11 eV (13% of their mean size) and at most 0.53 eV, in 18 cases, and the formation energies by a mean 0.09 eV (5% of their mean size) and at most 0.59 eV, in 20 cases.", "Between the atoms, a larger slab moved those differences in rev-vdW-DF2 by a mean 0.08 eV (4% of their mean size) and at most 0.37 eV, in 9 cases, and the formation energies by a mean 0.05 eV (4% of their mean size) and at most 0.20 eV, in 9 cases.", "With three times the starts, on the same potential, 1 of 119 states and 1 of 15 tops were new or over 0.05 eV lower."], "sites": [{"site_under_the_outermost_atoms_Å": 0.2, "the_guest_lies": "in the site", "formation_energy_eV": {"rev-vdW-DF2": 0.99, "RPBE": 1.1, "BEEF-vdW": 1.17, "r²SCAN+rVV10": 1.05, "range": "0.18 eV, 17% of their mean size", "signs": "agree"}, "energy_over_that_at_4.3_Å_eV": {"rev-vdW-DF2": -1.65, "RPBE": -1.47, "BEEF-vdW": -1.47, "r²SCAN+rVV10": -1.71, "range": "0.24 eV, 15% of their mean size", "signs": "agree"}, "in_rev-vdW-DF2": {"move_off_the_site_Å": 0.35, "height_over_the_clean_face's_outermost_atoms_Å": 0.16, "nearest_neighbours_Å": {"Al": [2.73, 2.73, 2.75, 2.75, 2.85, 2.85], "Rh": [2.73, 2.73, 3.13, 3.13]}, "bader_charge_e": 0.62, "largest_move_of_a_film_atom_Å": 0.28, "it_and_its_neighbours_Å": "Al 0.00 0.00 0.16; Al 1.58 2.22 0.05; Al -1.58 -2.22 0.05; Rh -0.92 2.55 -0.16; Rh 0.92 -2.55 -0.16; Al -2.66 0.72 0.04; Al 2.66 -0.72 0.04; Al -0.50 1.42 -2.26; Al 0.50 -1.42 -2.26; Rh 1.94 0.68 -2.20; Rh -1.94 -0.69 -2.20"}}, {"site_under_the_outermost_atoms_Å": 2.3, "the_guest_lies": "in the site", "formation_energy_eV": {"rev-vdW-DF2": 1.83, "RPBE": 1.86, "BEEF-vdW": 1.95, "r²SCAN+rVV10": 1.95, "range": "0.12 eV, 6% of their mean size", "signs": "agree"}, "energy_over_that_at_4.3_Å_eV": {"rev-vdW-DF2": -0.82, "RPBE": -0.7, "BEEF-vdW": -0.7, "r²SCAN+rVV10": -0.81, "range": "0.12 eV, 16% of their mean size", "signs": "agree"}, "in_rev-vdW-DF2": {"move_off_the_site_Å": 0.33, "height_over_the_clean_face's_outermost_atoms_Å": -1.92, "nearest_neighbours_Å": {"Rh": [2.59, 2.59, 2.93, 2.93, 3.16, 3.16], "Al": [2.68, 2.68, 2.7, 2.7, 2.78, 2.79, 2.84, 2.84]}, "bader_charge_e": 1.14, "largest_move_of_a_film_atom_Å": 0.37, "it_and_its_neighbours_Å": "Al 0.00 0.00 -1.92; Rh 1.86 0.66 -0.24; Rh -1.86 -0.66 -0.24; Al -1.53 -2.19 -2.18; Al 1.53 2.19 -2.18; Al -2.58 0.73 -2.19; Al 2.58 -0.73 -2.19; Al -0.54 1.53 0.34; Al 0.54 -1.53 0.34; Al -0.50 1.41 -4.33; Al 0.50 -1.41 -4.33; Rh -0.97 2.75 -2.24; Rh 0.97 -2.75 -2.24; Rh 1.96 0.69 -4.30; Rh -1.96 -0.69 -4.30"}}, {"site_under_the_outermost_atoms_Å": 4.3, "the_guest_lies": "in the site", "formation_energy_eV": {"rev-vdW-DF2": 2.64, "RPBE": 2.57, "BEEF-vdW": 2.65, "r²SCAN+rVV10": 2.76, "range": "0.19 eV, 7% of their mean size", "signs": "agree"}, "in_rev-vdW-DF2": {"move_off_the_site_Å": 0.11, "height_over_the_clean_face's_outermost_atoms_Å": -4.23, "nearest_neighbours_Å": {"Al": [2.67, 2.67, 2.68, 2.68, 2.68, 2.68, 2.72, 2.72], "Rh": [2.8, 2.8, 2.92, 2.92, 3.0, 3.0]}, "bader_charge_e": 0.85, "largest_move_of_a_film_atom_Å": 0.15, "it_and_its_neighbours_Å": "Al 0.00 0.00 -4.23; Al -1.53 -2.18 -4.31; Al 1.53 2.18 -4.31; Al 2.58 -0.73 -4.31; Al -2.58 0.73 -4.31; Al -0.52 1.47 -2.05; Al 0.52 -1.47 -2.05; Al 0.51 -1.44 -6.48; Al -0.51 1.44 -6.48; Rh -1.93 -0.68 -2.31; Rh 1.93 0.68 -2.31; Rh 0.97 -2.75 -4.31; Rh -0.97 2.75 -4.31; Rh 1.96 0.69 -6.39; Rh -1.96 -0.69 -6.39"}}], "doubts": ["Some of these results are doubtful; see the notes after them."], "notes_on_the_results": {"doubts": ["The state at 4.3 Å may be a magnet, as its test with spin gave no usable energy."]}, "run_times": ["rev-vdW-DF2 single points on a crystal at several volumes in VASP, 3 runs (1 to 2 atoms): 361 to 419 s each on 16 vCPUs (AMD EPYC).", "RPBE single points on a crystal at several volumes in VASP, 3 runs (1 to 2 atoms): 19 to 28 s each on 16 vCPUs (AMD EPYC, Intel Xeon).", "BEEF-vdW single points on a crystal at several volumes in VASP, 3 runs (1 to 2 atoms): 242 to 402 s each on 16 vCPUs (AMD EPYC, Intel Xeon).", "r²SCAN+rVV10 single points on a crystal at several volumes in VASP, 3 runs (1 to 2 atoms): 82 to 111 s each on 16 vCPUs (AMD EPYC).", "a search with the learned potential PET-MAD, 4 runs (72 atoms): 43 to 52 s each on 16 vCPUs (AMD EPYC).", "rev-vdW-DF2 relaxation of a slab in VASP, with the learned potential PET-MAD choosing the steps, 5 runs (72 atoms): 937 to 1,801 s each on 16 vCPUs (AMD EPYC).", "rev-vdW-DF2 single point on a slab in VASP, with Bader's charges by critic2, 4 runs (72 atoms): 408 to 660 s each on 16 vCPUs (AMD EPYC).", "RPBE, BEEF-vdW and r²SCAN+rVV10 single points on a slab in VASP, 4 runs (72 atoms): 2,911 to 3,735 s each on 16 vCPUs (AMD EPYC, Intel Xeon).", "rev-vdW-DF2 test for spin in VASP, 4 runs (72 atoms): 4,473 to 10,343 s each on 16 vCPUs (AMD EPYC)."]}